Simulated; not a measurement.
{"formula": "CsAs2Se3", "space_group": "Pnma", "property": "point defect", "of": {"defect": "P on Se's site", "site": ["Se", "8d", 0.1396, 0.0085, 0.8545]}, "method": {"name": "r²SCAN+rVV10 supercell at one k-point, searched from several starting structures in PBEsol, corrected for its size, and set against HSE06's band edges", "program": "VASP 6.6.1, with our DFT code for the band edges and the permittivity, and pydefect 0.10.1 for the correction", "known_error": "Twenty-four acceptors' levels were 0.26 eV from measured ones on average, and mostly too deep, and localised holes were up to 0.8 eV too deep; formation energies were 0.5 eV off for Schottky and Frenkel pairs, nearly all in halides, and a like calculation of neutral oxygen vacancies was 0.8 eV off."}, "notes": ["Charges from +3 to −1 were calculated, in a supercell of 96 atoms whose images lie 14.9 Å apart. There, at one mean-value k-point, away from Γ, VASP relaxed 18 defect structures with PBEsol, and then, with r²SCAN+rVV10, the best at each charge that the defect held. A relaxation stops, often at its first step in the second functional, once it is predicted to gain under 4 meV more in the first or 8 meV in the second, and that gain is counted. One that runs out of steps may have up to 50 meV left. The size correction (after Kumagai and Oba) uses a static permittivity of 10.2 to 16.5 by axis. Of three sites it is on the one that is lowest at a charge of −1, by 0.02 and 0.20 eV in PBEsol. Its other charges were started only there, and on another site its levels may differ. Of the four sites that Se has, only three were calculated.", "The remaining notes are on the crystal's structure and ground state.", "The gap in r²SCAN+rVV10 is typically 20 to 30% too narrow, by our tests."], "caution": "Some of these results are doubtful; see the notes after them.", "structure": {"cell": {"a": 14.734, "b": 7.474, "c": 13.357}, "sites": [["Cs", "4c", 0.0808, 0.25, 0.0964], ["Cs", "4c", 0.4061, 0.25, 0.0886], ["As", "4c", 0.2896, 0.25, 0.434], ["As", "4c", 0.4852, 0.25, 0.7785], ["As", "8d", 0.2439, 0.5812, 0.2275], ["Se", "4c", 0.0945, 0.25, 0.5936], ["Se", "4c", 0.3918, 0.25, 0.57], ["Se", "8d", 0.1151, 0.5117, 0.3372], ["Se", "8d", 0.1396, 0.0085, 0.8545]], "relaxed_in": "r²SCAN+rVV10", "starting_structure": "a calculated one from the Materials Project"}, "values": {"host_band_gap_eV": 2.08, "stable_charges": [3, 1, 0, -1], "transition_levels": [{"charges": "+3/+1", "above_valence_band_eV": 0.33, "below_conduction_band_eV": 1.75}, {"charges": "+1/0", "above_valence_band_eV": null, "below_conduction_band_eV": null}, {"charges": "0/-1", "above_valence_band_eV": 0.87, "below_conduction_band_eV": 1.21, "kind": "hole localised at the defect"}], "formation_energy_with_fermi_level_at_valence_band_top_eV": {"+3": 0.02, "+2": 0.73, "+1": 0.68, "0": 1.31, "-1": 2.19}, "formation_energy_with_fermi_level_in_mid_gap_eV": 1.15, "growth_for_these_energies": {"favours_the_defect": "most", "chemical_potentials_from_elements_at_0_K_eV": {"P": -0.23, "Se": -0.3}, "in_equilibrium_with": ["elemental As", "solid Cs₄P₂Se₆ from OQMD", "solid Cs₅AsP₄Se₁₂ from the Materials Project"]}, "unpaired_electrons": {"+3": 0, "+1": 0, "0": 1, "-1": 0}, "capture_of_a_carrier": {"charge_before": 0, "captures": "electron", "zero_phonon_line_eV": 1.21, "relaxation_energy_eV": 0.35, "mean_phonon_energy_meV": 18, "huang_rhys_factor": 18.9, "classical_barrier_to_nonradiative_capture_eV": 0.53, "emission_peak_if_radiative_eV": 0.86, "emission_width_at_300_K_eV": 0.32}}, "ground_state": {"method": "r²SCAN+rVV10", "program": "our DFT code", "energy_above_hull_meV_per_atom": 0, "magnetic_order": "none"}, "notes_on_the_results": {"notes": ["Aligned by the mean electrostatic potential, HSE06's valence-band top lies 0.19 eV below r²SCAN+rVV10's, and its conduction-band bottom 0.23 eV above r²SCAN+rVV10's, whose gap is 1.67 eV with the supercell's settings. Unless it is said below, a deep level stays put while those edges move, so its depth changes by that edge's shift.", "The level (+3/+1) takes more than one electron at once (negative U), and there the charge +2 lies 0.39 eV higher. The level (+1/0) isn't settled, since if the localised hole comes out too deep, it comes out too near the valence band. The crossing (+1/−1) doesn't depend on that, and lies 0.75 eV above the valence-band top. At the level (0/−1) the hole is localised on a single P (one with 2 As and 3 Cs neighbours). Its energy is taken from the orbital that it empties, in the distorted cell with that orbital filled, since r²SCAN would spread it out, and moves with the valence-band top from r²SCAN to HSE06.", "At a charge of −1, it has 2 As at 2.27 to 2.31 Å, where Se had 2 As at 2.44 to 2.47 Å. At a charge of +1, it has 1 Se at 2.29 Å and 2 As at 2.37 Å, where Se had 2 As at 2.44 to 2.47 Å, and lies 0.6 Å off the site, and one Se atom has moved 1.9 Å towards the defect's site. At a charge of +3, it has 2 Se at 2.22 to 2.37 Å and 1 As at 2.32 Å, where Se had 2 As at 2.44 to 2.47 Å (of which 1 As is now 4.11 Å away), and lies 2.2 Å off the site, and one As atom has moved 2.1 Å away from the defect's site. At a charge of 0 the defect has the localised hole. 48% of its orbital is on one P, with 13% on one Se and 6% on one As nearby. The P's 2 bonds to As, of 2.27 to 2.31 Å, lengthen by between 0.01 and 0.07 Å, and its 3 bonds to Cs, of 3.66 to 4.19 Å, change by between −0.13 and +0.29 Å. The P moves 0.25 Å relative to those neighbours.", "At a charge of 0 the defect can capture an electron from the conduction-band bottom, which frees 1.21 eV. The atoms then move, by 4.1 amu^½ Å in mass-weighted distance, and give 0.35 eV to phonons, so the emission peaks at 0.86 eV. Of that relaxation, 0.09 eV is the correction for the cell's size, mostly for the ions' polarisation beyond it. The motion and its forces are only those within the cell. By the forces that set off that motion, the phonons' mean energy is 18 meV, and so the Huang–Rhys factor is 19. That makes the band 0.19 eV wide at half its height in the cold, and 0.32 eV at 300 K. The two states' parabolas cross 0.53 eV up, which is the classical barrier to capture without light. Any error in HSE06's gap passes into these energies. Stiff modes rule the phonons' mean energy, so the Huang–Rhys factor is a lower bound. In our tests in GaN, this method's emission peaks were 0.15 to 0.9 eV too low.", "At a charge of +3 at least one starting structure didn't settle, or rearranged the whole cell, and is left out.", "Whether the perfect crystal traps a hole as deeply isn't known.", "These numbers aren't settled, and are only for information. Counted from the valence-band top, the runs put the level (+1/0) at 0.64 eV.", "The charge 0 is stable by only 0.12 eV, which is within this method's error, so it may not be stable at all. At a charge of +3 it has moved so far that it is really an interstitial beside a vacancy. Only the nearest neighbours are listed, so longer bonds may be left out."]}, "run_times": {"this_property": ["Our DFT code, r²SCAN single point, 2 runs (48 atoms): 22 s (12 k-points) and 33 s (45 k-points) on 16 vCPUs (AMD EPYC).", "Our DFT code, r²SCAN single point with band energies, 3 runs (48 atoms): from 36 s (16 k-points, bands at 4 k-points) to 1.9 min (12 k-points, bands at 57 k-points) on 16 vCPUs (AMD EPYC), summing to 4.0 min.", "Our DFT code, HSE06 single point with band energies (48 atoms, 4 k-points, bands at 3 k-points): 1.9 h on 32 vCPUs (AMD EPYC).", "Our DFT code, r²SCAN DFPT Γ-point phonons, permittivity and Born charges with their ground state (48 atoms, 12 k-points, further k-points of its own for the field's response): 8.6 min on 16 vCPUs (AMD EPYC).", "pydefect, finite-size charge corrections, 46 runs: 2 to 4 s each on 4 vCPUs, summing to 2.1 min.", "Its runs, timed or not, include those on the perfect crystal, and any on an element, but not those behind its hull of competing phases."]}}